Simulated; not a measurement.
{"formula": "Ag3NbSe2S2", "space_group": "Cmm2", "property": "phonon spectrum", "method": {"name": "harmonic phonons by finite displacements in r²SCAN+rVV10", "program": "The DFT code for the forces and phonopy 4.13 for the interpolation, with our own scripts for the force constants and sums", "known_error": "In our tests of r²SCAN on insulators without moments, the highest optical frequency at Γ, without any longitudinal shift, was typically 1.3% from the measured one (91 crystals) and the entropy at 298 K 1.2% (62), with nine in ten within about 6 and 4%, but one soft polar mode was 30% too low."}, "notes": ["The force constants are from frozen waves at 6 distinct wavevectors, on a superlattice that is at least 12 Å across.", "The LO–TO splitting is from Born charges and ε∞ found by perturbation theory with r²SCAN.", "The optical frequencies at Γ are without the shift of the longitudinal modes.", "The sums over the modes are given whether or not the crystal survives to each temperature, and leave out anharmonicity and thermal expansion.", "An instability between the calculated wavevectors could be missed, as could a weak one to a uniform strain.", "The Debye temperature is that of a Debye spectrum with the same mean frequency, and can lie far from the usual one, which rests on the sound waves.", "The dispersion's lines are in the reciprocal axes of the conventional cell, and run from Γ up to the wave that doubles the primitive cell. A point with * is interpolated, which is least sure for the lowest branches, and can make a real mode imaginary. At ζ = 0 the longitudinal modes have their shift for that direction.", "Wavevectors q are in the reciprocal axes of the conventional cell.", "The remaining notes are on the crystal's structure and ground state.", "r²SCAN+rVV10 puts Cu's and Ag's filled d levels too high, so such a compound's gap is typically 0.6 to 1.1 eV too narrow, and can close."], "values": {"has_imaginary_modes": false, "highest_frequency_cm-1": 396, "optical_frequencies_at_gamma_cm-1": [37, 38, 39, 102, 102, 103, 122, 125, 134, 162, 165, 173, 176, 242, 249, 250, 258, 277, 290, 385, 386], "highest_longitudinal_frequency_at_gamma_cm-1": 396, "frequencies_at_zone_boundary_cm-1": {"q = (1, 0, 0)": [13, 35, 38, 39, 59, 64, 91, 102, 115, 124, 128, 131, 160, 163, 172, 177, 241, 252, 253, 258, 274, 297, 387, 392], "q = (1/2, 1/2, 1/2)": [13, 35, 39, 39, 61, 61, 91, 103, 114, 124, 126, 134, 161, 163, 173, 177, 239, 247, 256, 257, 280, 293, 390, 390], "q = (1, 0, 1/2)": [17, 18, 18, 62, 64, 66, 90, 90, 125, 126, 130, 134, 161, 162, 172, 178, 239, 252, 254, 256, 279, 297, 391, 396], "q = (0, 0, 1/2)": [19, 19, 36, 40, 43, 61, 102, 103, 103, 122, 125, 134, 163, 163, 172, 177, 242, 245, 253, 258, 282, 288, 385, 391], "q = (1/2, 1/2, 0)": [19, 21, 38, 38, 42, 61, 101, 102, 105, 124, 126, 132, 162, 163, 174, 176, 240, 249, 253, 259, 275, 294, 386, 389]}, "dispersion_cm-1": {"(ζ, 0, 0)": {"ζ = 0": [0, 0, 0, 37, 38, 39, 102, 103, 103, 123, 125, 134, 162, 165, 173, 176, 242, 249, 250, 258, 277, 296, 385, 386], "ζ = 1/4*": [10, 19, 25, 38, 39, 39, 102, 102, 104, 123, 126, 133, 162, 165, 173, 176, 241, 247, 254, 257, 276, 296, 385, 386], "ζ = 1/2*": [20, 29, 39, 39, 43, 47, 100, 102, 108, 124, 127, 131, 162, 164, 173, 176, 241, 247, 255, 257, 275, 295, 385, 388], "ζ = 3/4*": [21, 29, 39, 40, 56, 57, 95, 102, 113, 124, 128, 131, 161, 163, 172, 177, 241, 250, 253, 258, 274, 296, 387, 391], "ζ = 1": [13, 35, 38, 39, 59, 64, 91, 102, 115, 124, 128, 131, 160, 163, 172, 177, 241, 252, 253, 258, 274, 297, 387, 392]}, "(0, ζ, 0)": {"ζ = 0": [0, 0, 0, 37, 38, 39, 102, 103, 103, 122, 125, 135, 162, 165, 173, 176, 242, 249, 250, 258, 277, 290, 386, 396], "ζ = 1/4*": [12, 19, 28, 37, 39, 40, 101, 102, 104, 122, 126, 136, 161, 165, 172, 177, 241, 250, 251, 257, 277, 291, 386, 395], "ζ = 1/2*": [22, 28, 36, 42, 45, 50, 98, 102, 107, 122, 127, 136, 159, 165, 171, 178, 241, 251, 255, 256, 276, 293, 387, 393], "ζ = 3/4*": [20, 30, 38, 41, 55, 61, 94, 102, 112, 123, 128, 134, 159, 164, 172, 178, 241, 251, 254, 257, 275, 296, 387, 392], "ζ = 1": [13, 35, 38, 39, 59, 64, 91, 102, 115, 124, 128, 131, 160, 163, 172, 177, 241, 252, 253, 258, 274, 297, 387, 392]}, "(0, 0, ζ)": {"ζ = 0": [0, 0, 0, 37, 38, 39, 102, 103, 103, 122, 127, 134, 162, 165, 173, 176, 242, 250, 250, 258, 278, 290, 385, 392], "ζ = 1/8*": [7, 8, 23, 37, 39, 39, 102, 103, 103, 122, 126, 134, 162, 164, 173, 176, 242, 249, 251, 258, 279, 290, 385, 392], "ζ = 1/4*": [13, 14, 36, 39, 40, 42, 102, 103, 103, 122, 126, 134, 163, 164, 173, 176, 242, 247, 252, 258, 280, 289, 385, 392], "ζ = 3/8*": [18, 18, 36, 40, 42, 56, 102, 103, 103, 122, 126, 134, 163, 163, 173, 176, 242, 246, 253, 258, 282, 289, 385, 391], "ζ = 1/2": [19, 19, 36, 40, 43, 61, 102, 103, 103, 122, 125, 134, 163, 163, 172, 177, 242, 245, 253, 258, 282, 288, 385, 391]}}, "density_of_states": {"bin_width_cm-1": 20, "percent_of_modes": [2, 13, 9, 2, 5, 8, 13, 1, 16, 0, 0, 2, 15, 3, 5, 0, 0, 0, 0, 8]}, "mean_frequency_cm-1": 165, "mean_frequency_by_element_cm-1": {"Ag": 88, "Nb": 217, "Se": 154, "S": 264}, "debye_temperature_of_the_mean_frequency_K": 316, "widest_gap_cm-1": 88, "branch_groups": [{"branches": 6, "range_cm-1": [0, 66], "kinetic_energy_percent": {"Ag": 70, "Se": 18}}, {"branches": 6, "range_cm-1": [90, 136], "kinetic_energy_percent": {"Ag": 60, "Nb": 18, "Se": 16}}, {"branches": 2, "range_cm-1": [159, 165], "kinetic_energy_percent": {"Se": 73, "Ag": 25}}, {"branches": 2, "range_cm-1": [171, 179], "kinetic_energy_percent": {"Se": 72, "Ag": 16}}, {"branches": 4, "range_cm-1": [239, 259], "kinetic_energy_percent": {"S": 67, "Se": 18}}, {"branches": 1, "range_cm-1": [274, 282], "kinetic_energy_percent": {"S": 75, "Nb": 13}}, {"branches": 1, "range_cm-1": [288, 297], "kinetic_energy_percent": {"Nb": 55, "Se": 24, "S": 19}}, {"branches": 2, "range_cm-1": [385, 396], "kinetic_energy_percent": {"S": 72, "Nb": 27}}], "zero_point_energy_meV_per_atom": 30.6, "vibrational_free_energy_meV_per_atom": {"50 K": 29, "100 K": 23, "200 K": -2, "298 K": -36, "600 K": -186, "1000 K": -443}, "vibrational_entropy_J_per_K_mol_atoms": {"50 K": 7.6, "100 K": 16.3, "200 K": 29.5, "298 K": 38.5, "600 K": 55.3, "1000 K": 67.9}, "isochoric_heat_capacity_J_per_K_mol_atoms": {"50 K": 9.3, "100 K": 16.0, "200 K": 21.6, "298 K": 23.3, "600 K": 24.5, "1000 K": 24.8}, "isochoric_specific_heat_at_298_K_J_per_g_K": 0.291, "mean_on_site_force_constant_N_per_m": {"Ag": 70, "Nb": 328, "Se": 133, "S": 148}, "rms_displacement_along_one_axis_at_298_K_Å": {"Ag": 0.183, "Nb": 0.108, "Se": 0.147, "S": 0.143}, "rms_displacement_along_one_axis_at_0_K_Å": {"Ag": 0.053, "Nb": 0.037, "Se": 0.047, "S": 0.055}, "rms_displacement_by_axis_at_298_K_Å": {"Ag": {"a": 0.182, "b": 0.183, "c": 0.184}, "Nb": {"a": 0.108, "b": 0.107, "c": 0.109}, "Se": {"a": 0.134, "b": 0.157, "c": 0.148}, "S": {"a": 0.155, "b": 0.13, "c": 0.143}}}, "structure": {"cell": {"a": 8.347, "b": 8.773, "c": 6.051}, "sites": [["Ag", "2a", 0, 0, 0], ["Ag", "4c", 0.25, 0.25, 0.4981], ["Nb", "2a", 0, 0, 0.4995], ["Se", "4d", 0.2452, 0, 0.7348], ["S", "4e", 0, 0.2163, 0.2748]], "relaxed_in": "r²SCAN+rVV10", "starting_structure": "a calculated one from the Open Quantum Materials Database"}, "ground_state": {"method": "r²SCAN+rVV10", "program": "dft", "energy_above_hull_meV_per_atom": 60, "magnetic_order": "none"}, "notes_on_the_results": {"notes": ["The zone's boundary is listed only where a wave doubles the cell. The softest mode there has 74% of its kinetic energy on Ag and 19% on Se. Ag moves furthest."]}, "run_times": {"this_property": ["r²SCAN+rVV10 single point (8 atoms, 128 k-points): 20 s on 4 vCPUs (AMD EPYC).", "r²SCAN+rVV10 single point, 63 runs: from 8 s (8 atoms, 128 k-points) to 27 s (16 atoms, 64 k-points) on 16 vCPUs (AMD EPYC), summing to 19 min.", "r²SCAN DFPT permittivity and Born charges with their ground state (8 atoms, 105 k-points, further k-points of its own for the field's response): 22 s on 16 vCPUs (AMD EPYC).", "phonopy, phonon spectrum and thermal properties from given force constants (8 atoms): 2 s on 4 vCPUs (AMD EPYC).", "phonopy, phonon density of states from given force constants (8 atoms): 2 s on 4 vCPUs (AMD EPYC).", "phonopy, phonon dispersion from given force constants (8 atoms): 2 s on 4 vCPUs (AMD EPYC).", "Together these used 5.2 vCPU-hours."]}}